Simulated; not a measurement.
{"material": "Ni₂Si on c-BN(001)", "family": "contacts to nitride semiconductors", "design": {"semiconductor": "c-BN", "face": "(001)", "contact": "Ni2Si"}, "name": "Ni₂Si on c-BN(001)", "semiconductor": "c-BN", "semiconductor_face": "(001)", "contact": "Ni2Si", "contact_structure": "Co₂Si type", "contact_space_group": "Pnma", "spin": "none, so any magnetic order is left out", "terminating_element": null, "segregated_element": null, "method": "Periodic cells of alternating semiconductor and contact, each with two interfaces and its own orientation of the contact, which takes the strain. The learned potential PET-MAD chose each cell's endings and arrangement. Our DFT code then relaxed all but the semiconductor's middle in r²SCAN (PAW, 480 eV). A barrier joins r²SCAN's Fermi level to the bulk's HSE06 band edges through the electrostatic potential in that middle, with spin–orbit coupling in the valence edge. It and the interface energy are means of the cell's two interfaces. The interface energy is against the bulk semiconductor and the strained contact, whose strain energy is the learned potential's, at the chemical potentials given, and against the pure element for any added atoms. A relaxation has settled once its forces are under 0.12 eV/Å and the next step promises under 0.03 eV, or once they are under 0.35 eV/Å and two steps have gained under 0.03 eV.", "check_against_measurements": {"summary": "This method failed its comparison with measurements on such contacts. Against published electron barriers of 13 contacts on GaN and AlN, it was 1.16 eV off (root mean square), though studies of n-type and p-type layers differ by more than that among themselves. Within one study, the difference between two contacts was 1.00 eV off, which is worse than the 0.42 eV of predicting none. AlGaN₂, BN, most compounds and interface energies are unchecked. That comparison came before the search was made to favour stoichiometric faces, and a rerun of most of its cases was still worse than predicting none. The calculated gaps of GaN and AlN are 3.15 and 5.61 eV, against a measured 3.43 (Liu et al., MRS Proceedings) and 6.02 (Physical Review B 82, 075208, 2010). So these values are this method's, and aren't known to be a real contact's.", "properties": {}}, "notes": ["every interface is clean and at 0 K; the search lets the outer 3 to 4 Å of each crystal mix, which for a reactive metal can take up most or all of the contact, as that may be only 11 Å thick", "the search is short and can miss the lowest arrangement, and the barriers have no image lowering or band bending", "the k-mesh is shifted to leave out the zone's centre, so states at a band's very edge aren't sampled; a negative barrier means that the Fermi level lies in the band, and its size is rough", "VASP supplied the band edges' small steps from the k-mesh to the true extrema, and the spin–orbit shift"], "caution": "Some of these results are doubtful; see the notes after them.", "electron_barrier_eV": 3.82, "hole_barrier_eV": 1.96, "hse06_band_gap_eV": 5.78, "interface_energy_J_per_m2": 3.87, "values_are": "means over the cells", "cells_without_a_result": 0, "barrier_standard_error_eV": 0.19, "barrier_standard_error_is": "from the 0.27 eV by which such a contact's cells usually scatter", "chemical_potentials_against_the_elements_eV": {"B": -1.32, "N": -1.32, "Ni": -0.4, "Si": -0.79}, "cells": [{"contact_face": "(100)", "contact_strains_percent": [3.1, -2.3], "area_angstrom2": 52.2, "formula": "B81N88Ni52Si28", "electron_barrier_eV": 3.92, "hole_barrier_eV": 1.86, "interface_energy_J_per_m2": 3.93, "rough_electron_barriers_at_the_semiconductors_upper_and_lower_faces_from_the_field_in_its_middle_eV": [3.77, 4.07], "k_mesh": [4, 4, 1], "largest_force_eV_per_angstrom": 0.161, "relaxation_settled": true, "thickest_mixed_layer_angstrom": 0.0, "contact_atoms": 80, "contact_atoms_over_3.6_angstrom_from_the_semiconductors": 52, "structure_from_the_learned_potential": {"lattice_angstrom": [[5.11, 5.11, 0.0], [-5.11, 5.11, 0.0], [2.303, -0.165, 35.997]], "species": ["Ni", "Ni", "Si", "Si", "Si", "Si", "Ni", "Ni", "Ni", "Ni", "Ni", "Ni", "Ni", "Ni", "Ni", "Ni", "Si", "Si", "Si", "Si", "N", "N", "N", "N", "N", "N", "N", "N", "B", "B", "B", "B", "B", "B", "B", "B", "N", "N", "N", "N", "N", "N", "N", "N", "B", "B", "B", "B", "B", "B", "B", "B", "N", "N", "N", "N", "N", "N", "N", "N", "B", "B", "B", "B", "B", "B", "B", "B", "N", "N", "N", "N", "N", "N", "N", "N", "B", "B", "B", "B", "B", "B", "B", "B", "N", "N", "N", "N", "N", "N", "N", "N", "B", "B", "B", "B", "B", "B", "B", "B", "N", "N", "N", "N", "N", "N", "N", "N", "B", "B", "B", "B", "B", "B", "B", "B", "N", "N", "N", "N", "N", "N", "N", "N", "B", "B", "B", "B", "B", "B", "B", "B", "N", "N", "N", "N", "N", "N", "N", "N", "B", "B", "B", "B", "B", "B", "B", "B", "N", "N", "N", "N", "N", "N", "N", "N", "B", "B", "B", "B", "B", "B", "B", "B", "N", "N", "N", "N", "N", "N", "N", "N", "B", "B", "B", "B", "B", "B", "B", "B", "N", "N", "N", "N", "N", "N", "N", "N", "B", "Si", "Si", "Si", "Si", "Ni", "Ni", "Ni", "Ni", "Ni", "Ni", "Ni", "Ni", "Ni", "Ni", "Si", "Si", "Si", "Si", "Ni", "Ni", "Ni", "Ni", "Ni", "Ni", "Ni", "Ni", "Si", "Si", "Si", "Si", "Ni", "Ni", "Ni", "Ni", "Ni", "Ni", "Ni", "Ni", "Si", "Si", "Si", "Si", "Ni", "Ni", "Ni", "Ni", "Ni", "Ni", "Ni", "Ni", "Si", "Si", "Si", "Si", "Ni", "Ni", "Ni", "Ni", "Ni", "Ni"], "cartesian_positions_angstrom": [[-5.185, 5.023, -14.498], [-2.63, 2.467, -14.499], [-3.706, 6.512, -13.453], [-1.151, 3.957, -13.456], [2.702, 5.224, -14.092], [0.145, 7.778, -14.088], [1.12, 3.691, -12.986], [-1.434, 6.246, -12.983], [-0.877, 1.669, -12.942], [-3.431, 4.224, -12.943], [1.261, 6.32, -12.739], [-1.298, 8.877, -12.739], [-0.037, 0.03, -11.296], [-2.594, 2.591, -11.298], [-0.058, 5.078, -11.286], [2.495, 2.524, -11.285], [2.607, 5.115, -11.179], [0.052, 7.667, -11.182], [0.077, 2.555, -11.101], [-2.477, 5.114, -11.102], [2.57, 6.392, -9.915], [0.015, 8.935, -9.912], [-0.015, 6.403, -9.905], [2.535, 3.847, -9.905], [0.014, 1.282, -9.874], [-2.541, 3.846, -9.874], [-0.009, 3.817, -9.874], [-2.563, 6.374, -9.872], [1.281, 6.382, -9.038], [-1.279, 8.936, -9.038], [3.835, 6.391, -9.022], [-3.828, 3.834, -9.019], [-1.275, 6.395, -9.014], [1.276, 3.839, -9.014], [-3.83, 6.376, -9.005], [-1.276, 3.823, -9.002], [3.84, 5.106, -8.111], [1.267, 7.657, -8.108], [-1.288, 7.669, -8.105], [1.282, 5.114, -8.105], [-1.288, 2.549, -8.094], [1.27, 2.552, -8.1], [-3.829, 5.107, -8.091], [-1.269, 5.111, -8.097], [2.563, 5.11, -7.213], [-0.01, 7.656, -7.213], [2.547, 2.556, -7.21], [0.004, 10.208, -7.208], [2.547, 7.664, -7.212], [0.006, 5.102, -7.209], [-2.546, 5.104, -7.207], [-0.006, 2.547, -7.207], [-2.552, 6.383, -6.303], [2.552, 3.832, -6.304], [0.002, 6.378, -6.302], [2.553, 6.388, -6.307], [-2.556, 3.83, -6.301], [0.002, 1.269, -6.303], [-0.008, 8.931, -6.305], [-0.004, 3.824, -6.302], [-1.277, 1.272, -5.407], [1.281, 6.385, -5.406], [-3.829, 6.384, -5.406], [3.829, 3.83, -5.408], [1.274, 3.827, -5.41], [-1.276, 6.38, -5.405], [-1.279, 3.825, -5.409], [1.274, 8.938, -5.415], [1.277, 2.552, -4.505], [1.279, 5.104, -4.508], [-1.277, 7.661, -4.508], [-1.28, 2.551, -4.503], [1.275, 7.665, -4.509], [3.832, 5.104, -4.504], [-1.28, 5.099, -4.507], [-3.834, 5.103, -4.511], [5.112, 5.111, -3.608], [-0.0, 2.553, -3.607], [-2.558, 2.554, -3.607], [-2.557, 5.11, -3.61], [2.556, 2.554, -3.608], [2.556, 5.112, -3.606], [-0.001, 5.11, -3.61], [0.001, 7.666, -3.607], [0.0, 1.278, -2.71], [0.0, 3.832, -2.71], [-2.555, 3.832, -2.71], [-2.555, 6.387, -2.71], [2.555, 3.832, -2.71], [2.555, 6.387, -2.71], [0.0, 6.387, -2.71], [0.0, 8.942, -2.71], [-3.832, 3.832, -1.807], [1.278, 1.278, -1.807], [3.832, 6.387, -1.807], [-1.278, 3.832, -1.807], [-1.278, 6.387, -1.807], [3.832, 3.832, -1.807], [1.278, 3.832, -1.807], [1.278, 6.387, -1.807], [-3.832, 5.11, -0.903], [1.278, 2.555, -0.903], [-1.278, 2.555, -0.903], [-1.278, 5.11, -0.903], [-1.278, 7.665, -0.903], [3.832, 5.11, -0.903], [1.278, 5.11, -0.903], [1.278, 7.665, -0.903], [-2.555, 2.555, 0.0], [-2.555, 5.11, 0.0], [5.11, 5.11, 0.0], [0.0, 2.555, 0.0], [0.0, 5.11, 0.0], [0.0, 7.665, 0.0], [2.555, 2.555, 0.0], [2.555, 5.11, 0.0], [-2.555, 3.832, 0.903], [-2.555, 6.387, 0.903], [0.0, 1.278, 0.903], [0.0, 3.832, 0.903], [0.0, 6.387, 0.903], [0.0, 8.942, 0.903], [2.555, 3.832, 0.903], [2.555, 6.387, 0.903], [3.832, 6.387, 1.807], [-1.278, 3.832, 1.807], [-3.832, 3.832, 1.807], [1.278, 1.278, 1.807], [1.278, 3.832, 1.807], [1.278, 6.387, 1.807], [-1.278, 6.387, 1.807], [3.832, 3.832, 1.807], [-1.278, 2.555, 2.71], [-1.278, 5.11, 2.71], [-3.832, 5.11, 2.71], [1.278, 2.555, 2.71], [1.278, 5.11, 2.71], [1.278, 7.665, 2.71], [-1.278, 7.665, 2.71], [3.832, 5.11, 2.71], [5.11, 5.115, 3.61], [0.003, 2.553, 3.612], [2.556, 7.672, 3.611], [-2.556, 5.112, 3.612], [2.554, 2.555, 3.611], [2.558, 5.114, 3.609], [0.001, 5.111, 3.612], [0.001, 7.671, 3.609], [2.552, 6.391, 4.508], [0.002, 1.278, 4.51], [2.562, 3.837, 4.509], [0.004, 8.947, 4.512], [0.006, 3.833, 4.512], [-2.554, 6.386, 4.512], [-2.557, 3.836, 4.513], [-0.006, 6.391, 4.514], [3.838, 6.392, 5.408], [-1.273, 3.842, 5.408], [1.277, 8.938, 5.418], [-1.283, 6.391, 5.423], [1.287, 3.839, 5.413], [1.277, 1.281, 5.413], [3.838, 3.838, 5.413], [1.277, 6.379, 5.417], [1.282, 2.562, 6.312], [1.282, 7.655, 6.307], [-1.282, 5.108, 6.318], [-1.265, 2.562, 6.305], [-1.279, 7.673, 6.315], [-3.842, 5.109, 6.318], [3.84, 5.119, 6.314], [1.267, 5.106, 6.32], [0.01, 2.583, 7.218], [2.559, 7.661, 7.214], [-2.556, 5.089, 7.219], [2.56, 2.571, 7.223], [0.0, 7.655, 7.22], [5.098, 5.101, 7.234], [2.565, 5.12, 7.23], [-0.009, 5.114, 7.247], [-2.587, 3.815, 8.093], [2.594, 6.398, 8.092], [-0.019, 8.926, 8.094], [-0.011, 6.397, 8.108], [-2.575, 6.36, 8.125], [2.54, 3.849, 8.104], [0.0, 3.825, 8.126], [0.062, 1.3, 8.14], [1.324, 1.354, 8.969], [1.269, 8.818, 9.316], [-1.327, 1.482, 9.354], [1.285, 3.957, 9.368], [-1.234, 6.452, 9.389], [-1.338, 3.765, 9.526], [1.31, 6.387, 9.54], [-1.298, 8.804, 9.531], [-4.778, 5.441, 10.405], [2.02, 2.249, 10.693], [-0.132, 5.078, 10.911], [3.019, 5.558, 11.213], [0.364, 8.17, 11.253], [-2.701, 4.893, 11.467], [-0.323, 2.432, 11.564], [-1.238, 6.613, 12.069], [1.385, 3.986, 12.117], [-2.538, 2.658, 11.834], [0.121, 0.199, 12.581], [3.565, 3.662, 12.704], [1.053, 6.236, 12.705], [-0.88, 4.35, 13.149], [1.744, 1.804, 13.143], [1.159, 8.665, 13.622], [3.462, 6.326, 13.634], [-0.802, 6.946, 14.306], [1.759, 4.394, 14.331], [-2.468, 5.254, 14.493], [0.055, 2.724, 14.448], [1.388, 6.584, 14.951], [3.932, 4.009, 14.93], [-2.071, 3.115, 15.212], [0.452, 0.536, 15.03], [-0.298, 4.892, 15.614], [2.222, 2.305, 15.605], [0.632, 8.41, 16.129], [3.216, 5.82, 16.134], [-2.712, 5.045, 16.784], [-0.14, 2.479, 16.761], [-1.041, 6.714, 16.794], [1.523, 4.148, 16.805], [-2.304, 2.878, 17.459], [0.235, 0.319, 17.4], [1.138, 6.331, 17.44], [3.69, 3.768, 17.463], [-0.63, 4.556, 18.1], [1.916, 2.0, 18.099], [0.95, 8.698, 18.652], [3.507, 6.135, 18.658], [-0.807, 6.938, 19.048], [1.748, 4.381, 19.054], [-2.381, 5.362, 19.37], [0.172, 2.805, 19.368], [1.355, 6.546, 19.749], [3.908, 3.986, 19.762], [-2.027, 3.161, 19.837], [0.526, 0.602, 19.831], [-0.212, 4.977, 20.729], [2.343, 2.416, 20.73], [0.024, 7.764, 21.244], [2.574, 5.216, 21.244]]}, "structure_relaxed_in_r2scan": {"lattice_angstrom": [[5.11, 5.11, 0.0], [-5.11, 5.11, 0.0], [2.275, -0.245, 36.015]], "species": ["Ni", "Ni", "Si", "Si", "Si", "Si", "Ni", "Ni", "Ni", "Ni", "Ni", "Ni", "Ni", "Ni", "Ni", "Ni", "Si", "Si", "Si", "Si", "N", "N", "N", "N", "N", "N", "N", "N", "B", "B", "B", "B", "B", "B", "B", "B", "N", "N", "N", "N", "N", "N", "N", "N", "B", "B", "B", "B", "B", "B", "B", "B", "N", "N", "N", "N", "N", "N", "N", "N", "B", "B", "B", "B", "B", "B", "B", "B", "N", "N", "N", "N", "N", "N", "N", "N", "B", "B", "B", "B", "B", "B", "B", "B", "N", "N", "N", "N", "N", "N", "N", "N", "B", "B", "B", "B", "B", "B", "B", "B", "N", "N", "N", "N", "N", "N", "N", "N", "B", "B", "B", "B", "B", "B", "B", "B", "N", "N", "N", "N", "N", "N", "N", "N", "B", "B", "B", "B", "B", "B", "B", "B", "N", "N", "N", "N", "N", "N", "N", "N", "B", "B", "B", "B", "B", "B", "B", "B", "N", "N", "N", "N", "N", "N", "N", "N", "B", "B", "B", "B", "B", "B", "B", "B", "N", "N", "N", "N", "N", "N", "N", "N", "B", "B", "B", "B", "B", "B", "B", "B", "N", "N", "N", "N", "N", "N", "N", "N", "B", "Si", "Si", "Si", "Si", "Ni", "Ni", "Ni", "Ni", "Ni", "Ni", "Ni", "Ni", "Ni", "Ni", "Si", "Si", "Si", "Si", "Ni", "Ni", "Ni", "Ni", "Ni", "Ni", "Ni", "Ni", "Si", "Si", "Si", "Si", "Ni", "Ni", "Ni", "Ni", "Ni", "Ni", "Ni", "Ni", "Si", "Si", "Si", "Si", "Ni", "Ni", "Ni", "Ni", "Ni", "Ni", "Ni", "Ni", "Si", "Si", "Si", "Si", "Ni", "Ni", "Ni", "Ni", "Ni", "Ni"], "cartesian_positions_angstrom": [[-5.163, 5.06, -14.477], [-2.61, 2.503, -14.476], [-3.631, 6.622, -13.617], [-1.078, 4.068, -13.626], [2.771, 5.313, -14.044], [0.212, 7.866, -14.044], [1.142, 3.759, -13.058], [-1.41, 6.312, -13.055], [-0.754, 1.819, -12.994], [-3.31, 4.371, -12.994], [1.258, 6.324, -12.738], [-1.298, 8.879, -12.738], [-0.053, 0.033, -11.322], [-2.608, 2.589, -11.321], [-0.051, 5.103, -11.302], [2.503, 2.549, -11.303], [2.583, 5.108, -11.18], [0.028, 7.663, -11.181], [0.111, 2.547, -11.094], [-2.445, 5.101, -11.094], [2.572, 6.38, -9.927], [0.018, 8.934, -9.927], [-0.025, 6.403, -9.911], [2.53, 3.848, -9.911], [0.02, 1.287, -9.884], [-2.535, 3.842, -9.882], [-0.015, 3.824, -9.897], [-2.57, 6.379, -9.899], [1.279, 6.385, -9.054], [-1.276, 8.94, -9.053], [3.838, 6.393, -9.043], [-3.826, 3.84, -9.041], [-1.283, 6.392, -9.033], [1.272, 3.835, -9.032], [-3.833, 6.378, -9.021], [-1.277, 3.823, -9.019], [3.831, 5.108, -8.131], [1.277, 7.663, -8.132], [-1.278, 7.668, -8.125], [1.275, 5.113, -8.126], [-1.277, 2.55, -8.112], [1.275, 2.556, -8.112], [-3.829, 5.108, -8.111], [-1.276, 5.114, -8.114], [2.555, 5.113, -7.228], [0.002, 7.669, -7.227], [2.553, 2.557, -7.221], [0.0, 10.217, -7.224], [2.554, 7.661, -7.223], [-0.001, 5.113, -7.219], [-2.552, 5.107, -7.218], [-0.002, 2.553, -7.216], [-2.555, 6.387, -6.318], [2.556, 3.835, -6.323], [-0.002, 6.392, -6.321], [2.553, 6.386, -6.318], [-2.556, 3.83, -6.317], [0.0, 1.274, -6.317], [-0.004, 8.943, -6.318], [0.003, 3.833, -6.316], [-1.277, 1.278, -5.417], [1.274, 6.388, -5.418], [-3.832, 6.387, -5.415], [3.83, 3.832, -5.417], [1.28, 3.834, -5.418], [-1.279, 6.387, -5.416], [-1.277, 3.833, -5.419], [1.277, 8.94, -5.419], [1.277, 2.556, -4.514], [1.278, 5.11, -4.513], [-1.277, 7.664, -4.514], [-1.278, 2.557, -4.514], [1.278, 7.665, -4.514], [3.832, 5.11, -4.515], [-1.279, 5.108, -4.512], [-3.834, 5.107, -4.515], [5.109, 5.11, -3.613], [-0.0, 2.555, -3.612], [-2.555, 2.555, -3.612], [-2.557, 5.11, -3.613], [2.555, 2.555, -3.613], [2.556, 5.11, -3.613], [-0.0, 5.11, -3.613], [0.0, 7.665, -3.613], [0.0, 1.278, -2.71], [0.0, 3.832, -2.71], [-2.555, 3.832, -2.71], [-2.555, 6.387, -2.71], [2.555, 3.832, -2.71], [2.555, 6.387, -2.71], [0.0, 6.387, -2.71], [0.0, 8.942, -2.71], [-3.832, 3.832, -1.807], [1.278, 1.278, -1.807], [3.832, 6.387, -1.807], [-1.278, 3.832, -1.807], [-1.278, 6.387, -1.807], [3.832, 3.832, -1.807], [1.278, 3.832, -1.807], [1.278, 6.387, -1.807], [-3.832, 5.11, -0.903], [1.278, 2.555, -0.903], [-1.278, 2.555, -0.903], [-1.278, 5.11, -0.903], [-1.278, 7.665, -0.903], [3.832, 5.11, -0.903], [1.278, 5.11, -0.903], [1.278, 7.665, -0.903], [-2.555, 2.555, 0.0], [-2.555, 5.11, 0.0], [5.11, 5.11, 0.0], [0.0, 2.555, 0.0], [0.0, 5.11, 0.0], [0.0, 7.665, 0.0], [2.555, 2.555, 0.0], [2.555, 5.11, 0.0], [-2.555, 3.832, 0.903], [-2.555, 6.387, 0.903], [0.0, 1.278, 0.903], [0.0, 3.832, 0.903], [0.0, 6.387, 0.903], [0.0, 8.942, 0.903], [2.555, 3.832, 0.903], [2.555, 6.387, 0.903], [3.832, 6.387, 1.807], [-1.278, 3.832, 1.807], [-3.832, 3.832, 1.807], [1.278, 1.278, 1.807], [1.278, 3.832, 1.807], [1.278, 6.387, 1.807], [-1.278, 6.387, 1.807], [3.832, 3.832, 1.807], [-1.278, 2.555, 2.71], [-1.278, 5.11, 2.71], [-3.832, 5.11, 2.71], [1.278, 2.555, 2.71], [1.278, 5.11, 2.71], [1.278, 7.665, 2.71], [-1.278, 7.665, 2.71], [3.832, 5.11, 2.71], [5.11, 5.111, 3.61], [0.001, 2.556, 3.612], [2.556, 7.665, 3.612], [-2.555, 5.108, 3.611], [2.555, 2.554, 3.612], [2.555, 5.11, 3.612], [-0.001, 5.106, 3.611], [-0.001, 7.664, 3.611], [2.557, 6.387, 4.513], [-0.002, 1.279, 4.514], [2.557, 3.834, 4.516], [-0.002, 8.944, 4.511], [0.0, 3.832, 4.518], [-2.552, 6.384, 4.515], [-2.554, 3.833, 4.516], [-0.002, 6.382, 4.511], [3.835, 6.389, 5.419], [-1.276, 3.831, 5.42], [1.274, 8.937, 5.41], [-1.278, 6.384, 5.418], [1.28, 3.841, 5.417], [1.277, 1.277, 5.41], [3.835, 3.835, 5.416], [1.275, 6.384, 5.415], [1.282, 2.556, 6.316], [1.274, 7.663, 6.302], [-1.284, 5.105, 6.326], [-1.268, 2.554, 6.323], [-1.282, 7.661, 6.313], [-3.834, 5.106, 6.314], [3.844, 5.12, 6.322], [1.275, 5.111, 6.323], [0.007, 2.587, 7.221], [2.542, 7.66, 7.221], [-2.558, 5.085, 7.225], [2.564, 2.579, 7.218], [-0.004, 7.66, 7.222], [5.111, 5.095, 7.231], [2.569, 5.119, 7.235], [-0.006, 5.115, 7.253], [-2.585, 3.808, 8.107], [2.579, 6.398, 8.085], [-0.011, 8.932, 8.086], [-0.018, 6.403, 8.103], [-2.576, 6.363, 8.114], [2.553, 3.852, 8.095], [0.008, 3.822, 8.119], [0.068, 1.292, 8.155], [1.337, 1.371, 8.97], [1.249, 8.808, 9.312], [-1.344, 1.471, 9.338], [1.294, 3.941, 9.342], [-1.244, 6.46, 9.366], [-1.323, 3.742, 9.536], [1.294, 6.36, 9.554], [-1.288, 8.824, 9.545], [-4.758, 5.477, 10.391], [2.035, 2.256, 10.702], [-0.181, 5.058, 10.911], [3.072, 5.581, 11.221], [0.388, 8.194, 11.269], [-2.7, 4.892, 11.483], [-0.293, 2.417, 11.64], [-1.221, 6.614, 12.067], [1.382, 4.006, 12.092], [-2.512, 2.668, 11.823], [0.126, 0.164, 12.549], [3.538, 3.642, 12.656], [1.076, 6.244, 12.663], [-0.841, 4.38, 13.185], [1.746, 1.787, 13.154], [1.212, 8.704, 13.621], [3.516, 6.345, 13.632], [-0.777, 6.958, 14.296], [1.782, 4.398, 14.312], [-2.434, 5.27, 14.532], [0.086, 2.734, 14.474], [1.426, 6.599, 14.871], [3.977, 4.037, 14.836], [-2.046, 3.116, 15.218], [0.482, 0.542, 15.054], [-0.254, 4.913, 15.615], [2.267, 2.333, 15.612], [0.609, 8.363, 16.109], [3.192, 5.777, 16.114], [-2.738, 4.998, 16.8], [-0.161, 2.431, 16.771], [-1.064, 6.665, 16.83], [1.497, 4.107, 16.84], [-2.322, 2.834, 17.451], [0.212, 0.272, 17.389], [1.126, 6.299, 17.425], [3.671, 3.729, 17.446], [-0.649, 4.508, 18.1], [1.894, 1.953, 18.105], [0.948, 8.673, 18.64], [3.511, 6.108, 18.643], [-0.819, 6.906, 19.058], [1.734, 4.354, 19.066], [-2.383, 5.332, 19.411], [0.172, 2.778, 19.414], [1.341, 6.518, 19.737], [3.892, 3.955, 19.746], [-2.037, 3.12, 19.848], [0.514, 0.562, 19.844], [-0.225, 4.952, 20.687], [2.333, 2.388, 20.688], [0.097, 7.832, 21.185], [2.653, 5.284, 21.184]]}}, {"contact_face": "(011)", "contact_strains_percent": [3.6, -3.2], "area_angstrom2": 39.2, "formula": "B61N66Ni33Si18", "electron_barrier_eV": 3.72, "hole_barrier_eV": 2.06, "interface_energy_J_per_m2": 3.82, "rough_electron_barriers_at_the_semiconductors_upper_and_lower_faces_from_the_field_in_its_middle_eV": [3.96, 3.48], "k_mesh": [6, 4, 1], "largest_force_eV_per_angstrom": 0.184, "relaxation_settled": true, "thickest_mixed_layer_angstrom": 0.0, "contact_atoms": 51, "contact_atoms_over_3.6_angstrom_from_the_semiconductors": 29, "structure_from_the_learned_potential": {"lattice_angstrom": [[5.11, 0.0, 0.0], [0.0, 7.665, 0.0], [-1.351, 2.851, 33.364]], "species": ["Si", "Si", "Si", "Si", "Ni", "Ni", "Ni", "Ni", "Ni", "Ni", "Ni", "Ni", "Si", "Si", "Si", "B", "N", "N", "N", "N", "N", "N", "B", "B", "B", "B", "B", "B", "N", "N", "N", "N", "N", "N", "B", "B", "B", "B", "B", "B", "N", "N", "N", "N", "N", "N", "B", "B", "B", "B", "B", "B", "N", "N", "N", "N", "N", "N", "B", "B", "B", "B", "B", "B", "N", "N", "N", "N", "N", "N", "B", "B", "B", "B", "B", "B", "N", "N", "N", "N", "N", "N", "B", "B", "B", "B", "B", "B", "N", "N", "N", "N", "N", "N", "B", "B", "B", "B", "B", "B", "N", "N", "N", "N", "N", "N", "B", "B", "B", "B", "B", "B", "N", "N", "N", "N", "N", "N", "B", "B", "B", "B", "B", "B", "N", "N", "N", "N", "N", "N", "B", "B", "B", "B", "B", "B", "N", "N", "N", "N", "N", "N", "Si", "Si", "Ni", "Si", "Ni", "Ni", "Ni", "Ni", "Ni", "Ni", "Ni", "Ni", "Si", "Si", "Si", "Si", "Ni", "Ni", "Ni", "Ni", "Ni", "Ni", "Ni", "Ni", "Si", "Si", "Si", "Si", "Ni", "Ni", "Ni", "Ni", "Ni", "Ni", "Ni", "Ni"], "cartesian_positions_angstrom": [[2.603, 6.397, -14.725], [2.404, 2.546, -14.67], [0.051, 4.668, -13.706], [5.148, 0.745, -13.671], [2.862, 4.407, -13.471], [2.33, 0.733, -13.36], [3.904, 6.504, -12.863], [1.359, 6.33, -12.735], [1.112, 2.878, -12.615], [3.989, 2.349, -12.514], [5.108, 5.008, -11.286], [-0.058, 0.102, -11.259], [2.579, 5.128, -11.226], [2.653, 7.636, -11.197], [2.508, 2.55, -11.035], [5.094, 2.565, -10.777], [-0.002, 6.381, -9.951], [2.573, 6.386, -9.92], [2.538, 1.247, -9.892], [2.55, 3.863, -9.9], [0.004, 1.347, -9.872], [5.095, 3.778, -9.878], [1.27, 6.386, -9.062], [3.848, 6.386, -9.036], [3.836, 1.279, -8.995], [1.263, 3.843, -8.998], [3.834, 3.842, -8.991], [1.267, 1.268, -8.991], [3.841, 7.668, -8.114], [1.275, 7.655, -8.121], [3.847, 5.116, -8.107], [1.274, 5.12, -8.12], [3.82, 2.556, -8.09], [1.287, 2.555, -8.093], [2.557, 7.662, -7.205], [5.116, 5.116, -7.203], [0.004, 7.664, -7.203], [2.56, 5.116, -7.208], [5.111, 2.56, -7.194], [2.555, 2.562, -7.19], [0.001, 6.391, -6.308], [2.553, 3.838, -6.304], [5.109, 1.281, -6.31], [2.556, 6.388, -6.31], [0.003, 3.838, -6.311], [2.557, 1.28, -6.306], [3.836, 3.831, -5.409], [1.276, 1.275, -5.407], [3.832, 6.389, -5.414], [1.281, 6.387, -5.408], [3.837, 1.278, -5.402], [1.277, 3.835, -5.408], [3.834, 2.556, -4.5], [1.272, 2.557, -4.506], [3.835, 5.115, -4.512], [1.274, -0.002, -4.509], [3.838, -0.006, -4.509], [1.276, 5.109, -4.501], [2.556, -0.004, -3.612], [2.553, 2.557, -3.607], [2.56, 5.113, -3.607], [5.113, 0.003, -3.606], [5.109, 2.556, -3.603], [5.108, 5.107, -3.604], [2.555, 1.278, -2.71], [2.555, 3.832, -2.71], [2.555, 6.387, -2.71], [5.11, 1.278, -2.71], [5.11, 3.832, -2.71], [5.11, 6.387, -2.71], [3.832, 6.387, -1.807], [3.832, 1.278, -1.807], [3.832, 3.832, -1.807], [1.278, 6.387, -1.807], [1.278, 1.278, -1.807], [1.278, 3.832, -1.807], [3.832, 7.665, -0.903], [3.832, 2.555, -0.903], [3.832, 5.11, -0.903], [1.278, 7.665, -0.903], [1.278, 2.555, -0.903], [1.278, 5.11, -0.903], [0.0, 5.11, 0.0], [0.0, 0.0, 0.0], [0.0, 2.555, 0.0], [2.555, 5.11, 0.0], [2.555, 0.0, 0.0], [2.555, 2.555, 0.0], [0.0, 6.387, 0.903], [0.0, 1.278, 0.903], [0.0, 3.832, 0.903], [2.555, 6.387, 0.903], [2.555, 1.278, 0.903], [2.555, 3.832, 0.903], [1.278, 3.832, 1.807], [1.278, 6.387, 1.807], [1.278, 1.278, 1.807], [3.832, 3.832, 1.807], [3.832, 6.387, 1.807], [3.832, 1.278, 1.807], [1.278, 5.11, 2.71], [1.278, 7.665, 2.71], [1.278, 2.555, 2.71], [3.832, 5.11, 2.71], [3.832, 7.665, 2.71], [3.832, 2.555, 2.71], [2.553, 2.559, 3.615], [2.553, 5.113, 3.615], [2.559, -0.006, 3.614], [0.003, 2.554, 3.617], [0.003, 5.112, 3.611], [-0.002, -0.008, 3.613], [2.554, 3.838, 4.504], [5.115, 1.264, 4.51], [2.559, 1.268, 4.508], [5.113, 3.839, 4.501], [2.556, 6.39, 4.515], [5.109, 6.386, 4.516], [1.284, 1.267, 5.417], [3.836, 3.842, 5.401], [1.279, 3.84, 5.407], [3.837, 1.27, 5.418], [3.831, 6.396, 5.424], [1.279, 6.4, 5.424], [1.289, 2.548, 6.278], [3.843, 2.557, 6.277], [3.828, 5.119, 6.306], [1.274, 5.125, 6.31], [1.277, -0.002, 6.343], [3.83, 7.664, 6.336], [0.018, 2.558, 7.177], [2.57, 2.552, 7.181], [5.099, 5.118, 7.221], [2.556, 5.114, 7.226], [0.003, 7.666, 7.272], [2.539, -0.0, 7.273], [0.034, 3.821, 8.031], [2.566, 3.815, 8.045], [0.008, 1.315, 8.098], [2.568, 1.306, 8.102], [5.062, 6.369, 8.145], [2.536, 6.377, 8.164], [1.304, 3.811, 9.258], [3.837, 1.473, 9.32], [3.879, 3.78, 9.405], [3.777, 6.29, 9.468], [1.292, 1.409, 9.498], [1.195, 6.261, 9.566], [4.87, 0.301, 10.908], [2.589, 4.72, 11.003], [2.407, 7.688, 11.148], [0.176, 4.024, 11.223], [3.382, 2.346, 11.509], [4.109, 6.124, 12.129], [1.08, 1.983, 11.904], [1.205, 5.967, 12.124], [3.574, 0.475, 13.025], [3.805, 4.11, 13.018], [1.564, 3.869, 13.197], [0.742, 7.805, 13.256], [2.579, 6.13, 14.082], [4.796, 2.299, 13.986], [2.25, 1.774, 14.368], [0.051, 5.582, 14.388], [3.28, 3.984, 15.222], [4.12, 7.818, 15.238], [0.988, 3.673, 15.393], [1.313, 7.506, 15.431], [3.484, 2.029, 16.286], [3.88, 5.851, 16.335], [1.581, 5.541, 16.488], [0.702, 1.731, 16.471], [2.578, 7.718, 17.378], [4.851, 3.92, 17.367], [2.279, 3.449, 17.72], [0.061, 7.26, 17.678], [3.404, 5.602, 18.556], [4.05, 1.764, 18.412]]}, "structure_relaxed_in_r2scan": {"lattice_angstrom": [[5.11, 0.0, 0.0], [0.0, 7.665, 0.0], [-1.444, 2.869, 33.354]], "species": ["Si", "Si", "Si", "Si", "Ni", "Ni", "Ni", "Ni", "Ni", "Ni", "Ni", "Ni", "Si", "Si", "Si", "B", "N", "N", "N", "N", "N", "N", "B", "B", "B", "B", "B", "B", "N", "N", "N", "N", "N", "N", "B", "B", "B", "B", "B", "B", "N", "N", "N", "N", "N", "N", "B", "B", "B", "B", "B", "B", "N", "N", "N", "N", "N", "N", "B", "B", "B", "B", "B", "B", "N", "N", "N", "N", "N", "N", "B", "B", "B", "B", "B", "B", "N", "N", "N", "N", "N", "N", "B", "B", "B", "B", "B", "B", "N", "N", "N", "N", "N", "N", "B", "B", "B", "B", "B", "B", "N", "N", "N", "N", "N", "N", "B", "B", "B", "B", "B", "B", "N", "N", "N", "N", "N", "N", "B", "B", "B", "B", "B", "B", "N", "N", "N", "N", "N", "N", "B", "B", "B", "B", "B", "B", "N", "N", "N", "N", "N", "N", "Si", "Si", "Ni", "Si", "Ni", "Ni", "Ni", "Ni", "Ni", "Ni", "Ni", "Ni", "Si", "Si", "Si", "Si", "Ni", "Ni", "Ni", "Ni", "Ni", "Ni", "Ni", "Ni", "Si", "Si", "Si", "Si", "Ni", "Ni", "Ni", "Ni", "Ni", "Ni", "Ni", "Ni"], "cartesian_positions_angstrom": [[2.659, 6.231, -14.734], [2.506, 2.454, -14.648], [0.079, 4.61, -13.71], [5.174, 0.691, -13.744], [2.962, 4.283, -13.335], [2.253, 0.578, -13.481], [3.973, 6.519, -12.957], [1.434, 6.156, -12.729], [1.072, 2.758, -12.714], [3.945, 2.107, -12.53], [5.043, 5.066, -11.266], [-0.01, 0.046, -11.274], [2.669, 5.137, -11.171], [2.703, 7.666, -11.228], [2.478, 2.56, -11.07], [5.084, 2.539, -10.808], [0.022, 6.39, -9.941], [2.598, 6.403, -9.919], [2.539, 1.259, -9.902], [2.532, 3.855, -9.903], [0.012, 1.338, -9.9], [5.073, 3.761, -9.914], [1.285, 6.39, -9.065], [3.867, 6.392, -9.042], [3.844, 1.281, -9.018], [1.245, 3.841, -9.022], [3.829, 3.834, -9.014], [1.266, 1.26, -9.013], [3.845, 7.668, -8.127], [1.278, 7.657, -8.125], [3.838, 5.11, -8.123], [1.27, 5.114, -8.132], [3.819, 2.557, -8.11], [1.276, 2.556, -8.116], [2.559, 7.663, -7.224], [5.11, 5.114, -7.219], [0.003, 7.663, -7.22], [2.553, 5.113, -7.225], [5.109, 2.551, -7.214], [2.548, 2.552, -7.211], [0.003, 6.39, -6.318], [2.554, 3.833, -6.321], [5.112, 1.275, -6.314], [2.555, 6.388, -6.322], [-0.001, 3.832, -6.321], [2.554, 1.273, -6.315], [3.832, 3.836, -5.416], [1.278, 1.278, -5.41], [3.834, 6.386, -5.418], [1.279, 6.383, -5.413], [3.833, 1.274, -5.413], [1.277, 3.834, -5.418], [3.834, 2.556, -4.517], [1.28, 2.559, -4.512], [3.832, 5.111, -4.515], [1.279, -0.002, -4.515], [3.833, -0.003, -4.514], [1.278, 5.106, -4.511], [2.556, -0.001, -3.611], [2.558, 2.555, -3.611], [2.556, 5.11, -3.61], [5.112, -0.0, -3.611], [5.11, 2.555, -3.611], [5.109, 5.11, -3.61], [2.555, 1.278, -2.71], [2.555, 3.832, -2.71], [2.555, 6.387, -2.71], [5.11, 1.278, -2.71], [5.11, 3.832, -2.71], [5.11, 6.387, -2.71], [3.832, 6.387, -1.807], [3.832, 1.278, -1.807], [3.832, 3.832, -1.807], [1.278, 6.387, -1.807], [1.278, 1.278, -1.807], [1.278, 3.832, -1.807], [3.832, 7.665, -0.903], [3.832, 2.555, -0.903], [3.832, 5.11, -0.903], [1.278, 7.665, -0.903], [1.278, 2.555, -0.903], [1.278, 5.11, -0.903], [0.0, 5.11, 0.0], [0.0, 0.0, 0.0], [0.0, 2.555, 0.0], [2.555, 5.11, 0.0], [2.555, 0.0, 0.0], [2.555, 2.555, 0.0], [0.0, 6.387, 0.903], [0.0, 1.278, 0.903], [0.0, 3.832, 0.903], [2.555, 6.387, 0.903], [2.555, 1.278, 0.903], [2.555, 3.832, 0.903], [1.278, 3.832, 1.807], [1.278, 6.387, 1.807], [1.278, 1.278, 1.807], [3.832, 3.832, 1.807], [3.832, 6.387, 1.807], [3.832, 1.278, 1.807], [1.278, 5.11, 2.71], [1.278, 7.665, 2.71], [1.278, 2.555, 2.71], [3.832, 5.11, 2.71], [3.832, 7.665, 2.71], [3.832, 2.555, 2.71], [2.555, 2.554, 3.613], [2.555, 5.111, 3.613], [2.555, -0.005, 3.613], [0.0, 2.554, 3.614], [0.0, 5.111, 3.614], [-0.0, -0.004, 3.613], [2.556, 3.835, 4.511], [5.109, 1.268, 4.512], [2.554, 1.267, 4.511], [5.111, 3.835, 4.512], [2.552, 6.39, 4.517], [5.109, 6.39, 4.518], [1.278, 1.263, 5.416], [3.834, 3.836, 5.411], [1.281, 3.838, 5.412], [3.831, 1.266, 5.417], [3.829, 6.396, 5.425], [1.275, 6.395, 5.428], [1.29, 2.545, 6.285], [3.841, 2.546, 6.29], [3.828, 5.124, 6.31], [1.276, 5.124, 6.317], [1.27, -0.007, 6.35], [3.823, 7.663, 6.347], [0.021, 2.552, 7.186], [2.569, 2.552, 7.193], [5.096, 5.117, 7.225], [2.557, 5.121, 7.231], [-0.005, 7.66, 7.283], [2.526, -0.003, 7.284], [0.036, 3.821, 8.023], [2.569, 3.823, 8.039], [0.006, 1.31, 8.102], [2.568, 1.304, 8.117], [5.048, 6.363, 8.162], [2.534, 6.378, 8.173], [1.301, 3.808, 9.242], [3.844, 1.458, 9.317], [3.878, 3.75, 9.394], [3.765, 6.311, 9.482], [1.294, 1.443, 9.538], [1.179, 6.235, 9.596], [4.843, 0.311, 10.908], [2.593, 4.697, 10.995], [2.356, 7.639, 11.208], [0.196, 3.935, 11.207], [3.38, 2.295, 11.498], [4.114, 6.08, 12.059], [1.112, 1.936, 11.948], [1.181, 5.888, 12.159], [3.606, 0.429, 13.024], [3.814, 4.087, 13.006], [1.586, 3.834, 13.206], [0.742, 7.758, 13.248], [2.608, 6.139, 14.053], [4.797, 2.284, 13.962], [2.249, 1.691, 14.379], [0.062, 5.518, 14.401], [3.276, 3.956, 15.212], [4.145, 7.781, 15.231], [1.007, 3.614, 15.396], [1.294, 7.432, 15.425], [3.527, 2.012, 16.256], [3.867, 5.832, 16.314], [1.606, 5.489, 16.493], [0.694, 1.67, 16.441], [2.594, 7.733, 17.311], [4.83, 3.921, 17.33], [2.246, 3.323, 17.702], [0.072, 7.158, 17.716], [3.332, 5.569, 18.523], [4.078, 1.71, 18.394]]}}], "notes_on_the_results": {"known_limit": "This design's search didn't favour stoichiometric faces.", "notes": ["in cells 1 and 2 the two interfaces together hold much more N than the semiconductor's formula gives, as the search could add and remove atoms; a real contact with less N to draw on could have another barrier", "the chemical potentials given are in the middle of the range that the two crystals allow; the search could add or remove atoms at those, as if from a reservoir, and the interface energy includes what that gained; had the two crystals been their only source, with pure elements left over, the same cells would give about 5.5 J/m², or less if those elements reacted in turn"]}, "run_times": ["structure search with the learned potential PET-MAD, 3 runs (167 to 249 atoms): 1,131 to 1,253 s each on 16 vCPUs (AMD EPYC, Intel Xeon).", "r²SCAN relaxation in our DFT code, 2 runs (178 to 249 atoms): 487 to 529 s each on 16 vCPUs (AMD EPYC, Intel Xeon).", "r²SCAN single point in our DFT code (249 atoms): 1,636 s on 16 vCPUs (AMD EPYC).", "r²SCAN single point in our DFT code (178 atoms): 158 s on 16 vCPUs (AMD EPYC)."]}